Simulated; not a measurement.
{"formula": "Y3ScZn8", "space_group": "R3m", "property": "optical response and colour of a metal", "method": {"name": "r²SCAN", "program": "dft", "known_error": "In our tests on 21 metals, its reflectance near 633 nm missed the measured one by 4 percentage points in the median, but by 19 to 28 in copper, TiN and AuAl₂, and in an earlier test by 38 in VN."}, "notes": ["The spectrum is that of independent particles, without local fields or spin–orbit coupling. The free electrons' damping isn't calculated, but taken as 0.1 eV. The transitions between bands are smeared by 0.1 eV, and their lifetimes, which would smooth peaks and dips, are left out.", "A reflectance is a flat surface's at normal incidence, and the colour is that of its mirror reflection in daylight. They and ε are means over polarisations. The film is free-standing and has that mean ε, and the sunlight is AM1.5G. The sphere is far smaller than the wavelength, and a value for a range is a mean over photon energy. The dip is the lowest clear local minimum from 390 to 750 nm, and its place is only rough.", "The lowest plasmon is taken as the first energy at which ε₁ rises through zero with an ε₂ under 2, or under 5 if that zero is sharp. The strongest peak of energy loss can lie far higher. Over 8 eV ε₁ often grazes zero, so the plasmon can be many eV wide, and another zero could have counted. Its energy hasn't been tested against measurement."], "values": {"unscreened_plasma_energy_of_free_electrons_eV": 3.63, "least_unscreened_plasma_energy_over_polarisations_eV": 3.52, "polarisation_of_plasmon_and_onset": "none, as they are those of the mean ε", "lowest_plasmon_eV": 13.39, "interband_onset_eV": null, "reflectance_percent": {"450 nm": 38, "550 nm": 60, "633 nm": 65, "650 nm": 66}, "permittivity_at_633_nm": {"ε1": -9.6, "ε2": 14}, "dip_in_reflectance": {"wavelength_nm": 430, "reflectance_percent": 37}, "interband_ε2": {"0.5 eV": 80, "0.75 eV": 77, "1 eV": 51, "1.25 eV": 31, "1.5 eV": 25, "2 eV": 13, "3 eV": 9.3, "5 eV": 11}, "plasmonic_quality_−ε1/ε2_at_633_nm": 0.7, "colour_CIELAB": {"L*": 81, "a*": -2, "b*": 19, "C*": 20}, "sunlight_absorbed_by_an_opaque_piece_percent": 36, "daylight_through_a_10_nm_film_percent": 36, "width_of_hyperbolic_range_eV": 0.0, "absorption_of_a_small_sphere_in_water_um2_per_um3": {"400 to 700 nm": 24, "700 to 1350 nm": 4.2}, "mean_interband_ε2_from_800_to_2500_nm": 52}, "structure": {"cell": {"a": 5.372, "c": 26.313}, "sites": [["Y", "3a", 0, 0, 0], ["Y", "3a", 0, 0, 0.1258], ["Y", "3a", 0, 0, 0.5048], ["Sc", "3a", 0, 0, 0.6287], ["Zn", "3a", 0, 0, 0.3144], ["Zn", "3a", 0, 0, 0.8147], ["Zn", "9b", 0.1665, 0.8335, 0.8991], ["Zn", "9b", 0.1677, 0.8323, 0.3967]], "relaxed_in": "r²SCAN", "starting_structure": "a calculated one from the Alexandria database"}, "ground_state": {"method": "r²SCAN", "program": "dft", "energy_above_hull_meV_per_atom": 71, "magnetic_order": "none"}, "notes_on_the_results": {"notes": ["The free electrons' plasma energy is 3.63 eV (3.7 across c and 3.5 along c). The mean ε₁ first rises through zero at 2.76 eV, but with an ε₂ of 7.8 that is too damped to count as a plasmon. The lowest zero that is sharp, or has little loss, is the plasmon at 13.39 eV.", "Up to 8 eV, the mean ε₂ of the transitions between bands has local peaks of 11 at 3.4 eV and 3.2 at 7.4 eV. It is already over 1 at 0.3 eV, the lowest energy that is looked at, so no onset is given. A clear window, in which it stays under 1 just above the plasmon, is looked for only where the plasmon lies under 5 eV.", "Between 0.5 and 5 eV, a small sphere of it in water absorbs with its most prominent peak at 2.60 eV, where its cross-section for each volume is 36 μm² per μm³ and ε is −2.3 + 7.6i for the polarisation that absorbs most. By 5 eV that cross-section has risen further, to 50. The sphere's plasmon needs ε₁ near −3.5 and a small ε₂.", "From 3.44 eV to 3.72 eV, ε₁ is negative for one polarisation and positive for another, and that is the widest of several such stretches. But to count as hyperbolic it has to be larger in size than ε₂ in both, and no such range is 0.05 eV wide. Within that stretch it comes nearest at 3.60 eV, where ε is 0.56 + 10i across c and −0.57 + 10i along c."]}, "run_times": {"this_property": ["r²SCAN single point with independent-particle optics (12 atoms, 256 k-points, 159 bands, k·p interpolation between the k-points): 2.4 min on 4 vCPUs (AMD EPYC)."]}}